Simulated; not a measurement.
{"subject": "Segregation of B in place of Si to the (211) twin boundary of WSi2 (C11b)", "series": ["Guests in place of Si at the (211) twin boundary of WSi2 (C11b), in which the guest changes", "B in place of Si at the grain boundaries of WSi2 (C11b), in which the boundary changes"], "method": "Plane-wave PAW r²SCAN, at a cutoff of 330 eV, with no spin–orbit coupling, zero-point energy or entropy. The periodic cell has 162 sites and one guest for every 0.85 nm² of the boundary, 8.4 Å from its images. Its size is fixed, and its second boundary, whose atoms are held, is 12.9 Å away. The learned potential PET-MAD proposed forms at the boundary from 47 starts. r²SCAN relaxed 6 of those forms, mostly the likeliest to be lowest. The perfect crystal, in a cell of 81 sites, was searched likewise. Throughout, the perfect crystal included, the guest replaces one Si atom. It may prefer another sort of site, which isn't compared here. A guest beside a vacancy wasn't tried, and a large one may lie lower there. Relaxations ran to 0.015 eV/Å, looser than the program's default, on 4 k-points with a Gaussian smearing of 0.25 eV. Each energy is a single point on 27 k-points, at a smearing of 0.15 eV, with a search for lower electronic states, extrapolated to no smearing. In those the program solves a few k-points and interpolates to the rest, which isn't its default, and the search's trials take a coarser mesh. The other cells' meshes are about as dense. The other methods are such single points on r²SCAN's lowest structures, scaled to their own volume of WSi2: PBEsol (330 eV, lengths × 0.9988) and RPBE (330 eV, lengths × 1.011). Neighbours are an element's atoms up to 1.25 times as far as its nearest. A segregation energy is a form's energy less that of the guest's lowest form in the perfect crystal, so a negative one means that the boundary binds it. The perfect crystal's lowest form was also relaxed in r²SCAN in a cell of 432 sites. That changes its lowest energy by -0.07 eV in r²SCAN, -0.06 eV in PBEsol and -0.05 eV in RPBE, and the segregation energies count from there. Whether the guest would dissolve or precipitate isn't tested.", "known_errors": "In our tests on 6 cases in conducting compounds, twice the area moved the lowest segregation energy by 0.03 eV on average (3% of the mean size, and at most 0.05 eV), and the change in the work of separation by 0.02 eV on average (2% of the mean size, and at most 0.03 eV). Harder searches on other potentials found a form over 0.05 eV lower, in the bulk or at the boundary, in 1 of 20 random cases, and on the faces in 1 of 20. The wider cells were of NiAl, RuAl and TiN, the searches were in those, ZrN and TaN, and neither had a silicide or an antisite. In MoSi2 and WSi2 a defect's energy can converge slowly with the cell's size. So a weak binding's sign may differ at a lower coverage. ", "lab_check": "Too few measurements could be compared to pass or fail our segregation energies in conducting compounds. Against the only one, a loosely measured free energy in NiAl, r²SCAN bound the guest too strongly, by 438% of the measured size.", "clean_boundary": {"method": "r²SCAN", "crystal": "C11b", "disorientation_deg": 42.16, "energy_J_m2": 1.596, "excess_volume_A": 0.22, "work_of_separation_J_m2": 3.33, "roomiest_hole_radius_A": 2.23, "roomiest_hole_radius_in_the_bulk_A": 1.74, "repeat_in_coincidence_cells": 1, "found_by": "A search of 1,173 trials on interatomic potentials, ranked by the learned PET-MAD, varied the grains' slide, the boundary's number of atoms and its repeat, at the crystal's composition. r²SCAN relaxed the lowest candidates, and this is the lowest of those that ended soundly, or the simplest that ties with it."}, "in_the_perfect_crystal": [{"form": "in place of Si", "r²SCAN": {"site_without_the_guest": {"neighbours": "9 Si at a mean 2.88 Å and 5 W at a mean 2.61 Å", "Voronoi_volume_A3": 13.4}, "guest_to_neighbours_A": {"Si": [2.38, 2.63, 2.63, 2.63, 2.63], "W": [2.51, 2.51, 2.51, 2.51, 2.77]}, "guest_Voronoi_volume_A3": 12.7, "largest_move_of_the_host_A": 0.08, "guest_Bader_charge_e": -0.55}}], "at_the_boundary": [{"form": "in place of Si, on the plane (the tightest site)", "such_places_per_nm2": 3.51, "r²SCAN": {"site_without_the_guest": {"neighbours": "5 Si at a mean 2.59 Å and 4 W at a mean 2.48 Å", "Voronoi_volume_A3": 13.2}, "guest_to_neighbours_A": {"Si": [2.22, 2.22, 2.62], "W": [2.31, 2.31, 2.45, 2.55]}, "guest_Voronoi_volume_A3": 12.0, "largest_move_of_the_host_A": 0.15, "guest_Bader_charge_e": -0.75, "segregation_energy_eV": -1.08}}, {"form": "in place of Si, 1.2 Å from the plane", "such_places_per_nm2": 7.02, "r²SCAN": {"site_without_the_guest": {"neighbours": "5 Si at a mean 2.59 Å and 4 W at a mean 2.59 Å", "Voronoi_volume_A3": 13.9}, "guest_to_neighbours_A": {"W": [2.29, 2.56, 2.63, 2.65], "Si": [2.32, 2.36, 2.54, 2.63, 2.66]}, "guest_Voronoi_volume_A3": 12.5, "largest_move_of_the_host_A": 0.18, "guest_Bader_charge_e": -0.65, "segregation_energy_eV": -0.36}}, {"form": "in place of Si, 2.0 Å from the plane", "such_places_per_nm2": 7.02, "r²SCAN": {"site_without_the_guest": {"neighbours": "5 Si at a mean 2.57 Å and 5 W at a mean 2.61 Å", "Voronoi_volume_A3": 13.4}, "guest_to_neighbours_A": {"Si": [2.22, 2.34, 2.66, 2.69, 2.78], "W": [2.44, 2.45, 2.48, 2.58, 2.89]}, "guest_Voronoi_volume_A3": 12.5, "largest_move_of_the_host_A": 0.2, "guest_Bader_charge_e": -0.66, "segregation_energy_eV": -0.16}}, {"form": "in place of Si, on the plane (the roomiest site)", "such_places_per_nm2": 3.51, "r²SCAN": {"site_without_the_guest": {"neighbours": "7 Si at a mean 2.82 Å and 6 W at a mean 2.87 Å", "Voronoi_volume_A3": 15.3}, "guest_off_that_site_A": 0.96, "guest_to_neighbours_A": {"Si": [2.02, 2.02], "W": [2.27, 2.28, 2.6]}, "guest_Voronoi_volume_A3": 14.2, "largest_move_of_the_host_A": 0.16, "guest_Bader_charge_e": -1.3, "segregation_energy_eV": -0.14}}, {"form": "in place of Si, 3.4 Å from the plane", "such_places_per_nm2": 7.02, "r²SCAN": {"site_without_the_guest": {"neighbours": "5 Si at a mean 2.58 Å and 5 W at a mean 2.60 Å", "Voronoi_volume_A3": 13.2}, "guest_to_neighbours_A": {"Si": [2.36, 2.39, 2.6, 2.65, 2.69], "W": [2.42, 2.48, 2.51, 2.52, 2.83]}, "guest_Voronoi_volume_A3": 12.4, "largest_move_of_the_host_A": 0.19, "guest_Bader_charge_e": -0.59, "segregation_energy_eV": -0.05}}, {"form": "in place of Si, 2.5 Å from the plane", "such_places_per_nm2": 7.02, "r²SCAN": {"site_without_the_guest": {"neighbours": "8 Si at a mean 2.84 Å and 5 W at a mean 2.64 Å", "Voronoi_volume_A3": 13.9}, "guest_to_neighbours_A": {"W": [2.36, 2.52, 2.59, 2.63], "Si": [2.38, 2.47, 2.52, 2.63, 2.95]}, "guest_Voronoi_volume_A3": 13.1, "largest_move_of_the_host_A": 0.12, "guest_Bader_charge_e": -0.54, "segregation_energy_eV": 0.11}}], "lowest_form": {"segregation_energy_eV": {"r²SCAN": -1.08, "PBEsol": -1.06, "RPBE": -1.01}, "agreement": "The methods agree on the sign. In r²SCAN, PBEsol and RPBE the boundary binds the guest. They span 0.07 eV, or 6% of the largest."}, "cohesion": {"method": "The cell is parted at the weakest cut that was found for the clean boundary (others may be as weak) by 13 Å of vacuum, with a dipole correction, and relaxed. The change in the work of separation is the guest's energy on the faces less that in its lowest form at the boundary (Rice and Wang's measure), so a positive one strengthens it and a negative one embrittles it. This is ideal brittle parting, with no plasticity, and it matters only as far as the guest gathers there. r²SCAN relaxed 4 of the potential's forms on the faces.", "lab_check": "Too few measurements could be compared to pass or fail our changes to cohesion in conducting compounds. r²SCAN had the right sign for 0 of 2 guests that mechanical tests find to strengthen NiAl's boundaries, or for 2 of 2 with the guest left where the cut finds it. No other compound was checked.", "with_the_guest_in_its_lowest_form_on_or_just_under_either_face": {"form": "in place of Si, 0.8 Å beneath the outermost plane of a face that ends in Si, though open to the vacuum", "r²SCAN": {"site_without_the_guest": {"neighbours": "2 Si at a mean 2.52 Å and 3 W at a mean 2.58 Å"}, "guest_off_that_site_A": 0.81, "guest_to_neighbours_A": {"Si": [2.12, 2.12, 2.37], "W": [2.24, 2.31, 2.49]}, "largest_move_of_the_host_A": 0.09, "guest_Bader_charge_e": -1.03, "change_in_work_function_eV": -0.16, "segregation_energy_eV": -0.2}, "change_in_work_of_separation_eV_per_guest": {"r²SCAN": 0.88, "PBEsol": 0.93, "RPBE": 0.91}, "at_this_coverage": {"r²SCAN": {"J_m2": 0.16, "percent_of_the_clean_work": 5.0}}, "agreement": "The methods agree on the sign. In r²SCAN, PBEsol and RPBE it raises the work of separation of the boundary. They span 0.05 eV, or 5% of the largest."}, "with_the_guest_left_where_that_cut_finds_it": "the same form"}, "structure": {"about": "The lowest form at the boundary, relaxed in r²SCAN, in Å, from the guest outwards. The boundary is normal to z.", "cell": [[9.336, 3.967, 0.0], [-2.873, 7.935, 0.0], [0.0, 0.0, 25.862]], "atoms": "B 0.00 0.00 0.00; Si 0.76 0.97 -1.85; Si 0.76 0.97 1.85; W 0.79 -1.55 -1.51; W 0.79 -1.56 1.51; W -2.05 -1.36 0.00; W 0.02 2.55 0.00; Si -2.28 1.29 0.00; Si -1.36 -0.40 -2.40; Si -1.36 -0.40 2.40; Si 3.00 -0.19 1.21; Si 3.00 -0.19 -1.21; Si 2.66 -2.61 0.00; Si -1.33 -2.94 -1.98; Si -1.33 -2.94 1.98; W -1.32 2.15 -2.94; W -1.32 2.15 2.94; W 2.97 2.37 1.56; W 2.97 2.38 -1.56; Si 1.53 -0.67 3.82; Si 1.53 -0.67 -3.82; Si -4.17 -0.19 -1.20; Si -4.17 -0.19 1.20; Si 0.80 3.53 2.44; Si 0.80 3.54 -2.44; Si 0.84 -4.16 -1.20; Si 0.84 -4.17 1.20; Si -2.30 -3.87 0.00; Si 1.99 4.04 0.00; W -0.61 -2.08 4.33; W -0.61 -2.08 -4.33; Si -0.60 0.48 4.82; Si -0.60 0.48 -4.82; W -3.47 -1.82 -2.95; W -3.47 -1.82 2.95; Si -3.46 0.75 -3.41; Si -3.46 0.75 3.41; Si 1.57 -3.21 -3.40; Si 1.57 -3.21 3.40; W 1.54 1.89 4.32; W 1.54 1.89 -4.32; Si 4.83 1.36 0.00; W 3.71 -1.82 2.94; W 3.71 -1.82 -2.94; W -4.21 2.38 -1.56; W -4.21 2.38 1.56; Si 3.72 0.75 3.41; Si 3.72 0.75 -3.41; W 5.06 -1.39 0.00; Si -2.77 -0.95 -5.25; Si -2.77 -0.95 5.25; Si -0.62 -4.65 -3.85; Si -0.62 -4.65 3.85; Si -0.62 3.02 5.25; Si -0.62 3.02 -5.25; Si -3.51 -4.38 -2.44; Si -3.51 -4.38 2.44; Si 2.97 4.98 1.98; Si 2.98 4.98 -1.98; Si 3.69 3.28 3.85; Si 3.69 3.28 -3.85; Si -2.76 -3.49 -4.83; Si -2.76 -3.49 4.83; W -2.77 1.62 -5.76; W -2.77 1.62 5.76; W 2.26 -2.34 -5.76; W 2.26 -2.34 5.76; Si 2.26 0.22 6.22; Si 2.26 0.22 -6.22; Si 1.55 4.44 4.83; Si 1.55 4.44 -4.83; Si 0.10 -1.20 -6.68; Si 0.10 -1.20 6.68; Si 4.41 -0.95 5.26; Si 4.41 -0.95 -5.26; Si 0.11 -3.74 6.22; Si 0.11 -3.74 -6.22; W 0.11 1.36 7.15; W 0.11 1.36 -7.15; W -5.64 1.89 -4.33; W -5.64 1.89 4.33; W 4.41 1.62 5.76; W 4.41 1.62 -5.76; Si 2.25 2.76 6.68; Si 2.25 2.76 -6.68; W -2.05 -2.60 7.16; W -2.05 -2.60 -7.16; Si -2.04 -0.03 7.65; Si -2.04 -0.03 -7.65; Si -4.92 0.22 6.22; Si -4.92 0.22 -6.22; Si 0.11 3.93 7.65; Si 0.11 3.93 -7.65; Si -2.05 -5.17 -6.69; Si -2.05 -5.17 6.69; Si -2.06 2.51 8.08; Si -2.06 2.51 -8.08; Si 2.97 -1.46 8.08; Si 2.97 -1.46 -8.08; W 0.82 -2.87 -8.58; W 0.82 -2.87 8.58; Si 0.83 -0.30 -9.06; Si 0.83 -0.30 9.06; W 2.97 1.10 -8.58; W 2.98 1.10 8.58; W 2.26 5.33 7.15; W 2.26 5.33 -7.16; Si 5.14 -0.03 7.65; Si 5.14 -0.03 -7.65; Si -4.21 -1.46 8.08; Si -4.21 -1.46 -8.08; W -4.21 1.10 8.58; W -4.21 1.10 -8.58; Si -1.36 -1.73 9.50; Si -1.36 -1.73 -9.50; Si 0.80 2.24 9.50; Si 0.80 2.24 -9.50; W -1.34 0.84 9.97; W -1.35 0.84 -9.97; Si -1.33 -4.27 -9.06; Si -1.33 -4.27 9.06; Si 2.98 3.67 -9.06; Si 2.98 3.67 9.06; W -3.50 -3.13 9.97; W -3.50 -3.13 -9.97; Si -3.45 -0.57 10.48; Si -3.45 -0.57 -10.48; Si -1.30 3.40 10.48; Si -1.30 3.40 -10.48; W 0.81 4.81 9.97; W 0.81 4.81 -9.97; Si 3.73 -0.57 10.48; Si 3.73 -0.57 -10.48; Si 1.55 -1.99 10.94; Si 1.55 -1.99 -10.94; Si 5.83 -1.73 9.50; Si 5.82 -1.73 -9.50; W 1.55 0.61 11.36; W 1.55 0.61 -11.36; Si -3.48 1.97 10.94; Si -3.48 1.97 -10.94; Si 3.71 1.97 10.94; Si 3.71 1.97 -10.94; Si -0.63 -0.78 11.72; Si -0.63 -0.78 -11.72; W -0.60 -3.36 11.36; W -0.60 -3.36 -11.36; Si 1.52 3.18 11.72; Si 1.52 3.18 -11.72; W 3.71 4.57 11.36; W 3.71 4.57 -11.36; Si -2.79 -4.75 11.72; Si -2.79 -4.75 -11.72; Si -0.28 1.64 12.93; W -2.69 0.41 12.93; Si 2.51 -1.06 12.93; Si -2.44 -2.33 12.93; Si -2.51 2.91 12.93; W 2.34 -3.56 12.93; W 4.49 0.41 12.93; Si -4.67 -1.06 12.93; Si 4.75 -2.33 12.93"}, "run_times": ["relaxations with the learned potential PET-MAD, which propose the guest's sites, 3 runs (81 to 162 atoms): 36 to 293 s each on 16 vCPUs (AMD EPYC, Intel Xeon).", "r²SCAN relaxation, 17 runs (81 to 162 atoms): 38 to 433 s each on 8 vCPUs (AMD EPYC, Intel Xeon).", "r²SCAN single point, with a search for lower electronic states, in the DFT code, 4 runs (81 atoms): 194 to 389 s each on 8 vCPUs (AMD EPYC, Intel Xeon).", "PBEsol stresses of the perfect crystal, for its lattice, in the DFT code (3 atoms): 22 s on 16 vCPUs (AMD EPYC).", "PBEsol single point, with a search for lower electronic states, in the DFT code, 4 runs (81 atoms): 87 to 141 s each on 8 vCPUs (AMD EPYC, Intel Xeon).", "RPBE stresses of the perfect crystal, for its lattice, in the DFT code (3 atoms): 25 s on 16 vCPUs (AMD EPYC).", "RPBE single point, with a search for lower electronic states, in the DFT code, 4 runs (81 atoms): 93 to 165 s each on 8 vCPUs (AMD EPYC, Intel Xeon).", "r²SCAN single point, with a search for lower electronic states, in the DFT code, 3 runs (162 to 432 atoms): 28 to 51 s each on one H100.", "r²SCAN single point, with a search for lower electronic states, in the DFT code, 6 runs (162 atoms): 264 to 527 s each on 16 vCPUs (AMD EPYC, Intel Xeon).", "PBEsol single point, with a search for lower electronic states, in the DFT code, 4 runs (162 atoms): 15 to 22 s each on one H200.", "RPBE single point, with a search for lower electronic states, in the DFT code, 2 runs (162 atoms): 15 to 26 s each on one H200.", "RPBE single point, with a search for lower electronic states, in the DFT code, 4 runs (162 to 432 atoms): 19 to 31 s each on one H100.", "r²SCAN single point, with a search for lower electronic states, in the DFT code, 2 runs (162 atoms): 35 to 38 s each on one H200.", "r²SCAN relaxation (432 atoms): 13 s on one H100.", "PBEsol single point, with a search for lower electronic states, in the DFT code, 2 runs (432 atoms): 23 to 29 s each on one H100."]}